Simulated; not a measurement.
{"film": "amorphous Ga–Zn oxide (Ga:Zn = 1:2)", "defect": "one added H", "method": "Plane-wave PAW DFT in VASP 6.6.1, with the potentials In_d, Ga_d_GW, Zn, O and H, at 450 eV, in a periodic amorphous cell of about 72 metal atoms, made self-consistent at the one k-point (¼, ¼, ¼). Each run begins with a rough one in PBEsol, which in a charged cell gives a BRMIX warning, as it starts from neutral atoms. Every run is a single point at a structure that r²SCAN relaxed in our DFT code, in a cell that a learned potential had quenched. A defect's structure is a minimum from a search about one site. It needn't be the lowest there, nor its charge the stable one. The cell has one defect for about 100 O, and a uniform background cancels any charge. Its O are matched to the perfect film's by the least movement, which also names any vacant site, and a distance from the defect is from the nearest of that site and its H. r²SCAN and LAK are meta-GGAs, and HSE06 is a screened hybrid. A shift is a core electron's binding energy, as XPS sees it, less its element's mean in the perfect cell. An initial-state shift has no hole, and is that of the depth of r²SCAN's 1s level, for the metals too. A shift with the hole comes from the cost in total energy of taking an electron from one atom's O 1s, In 3d, Ga 2p or Zn 2p shell and out of the cell, while the valence electrons relax, without spin, and the atoms and the other core electrons are held. That cost less the 1s level's depth is set against its mean over eight O, or two atoms of that metal, drawn at random from the perfect cell, and the difference is added to the initial-state shift. A defect's cell is aligned with the perfect one on the levels of the half of the atoms that lie furthest from the defect. The atoms described are any hydroxyl's O, the nearest metal to any H on metal and, where electrons are trapped, the nearby metal or pair of metals whose spheres gain most s electrons in r²SCAN. Beside an H, those must also match the metals that hold the electrons in our DFT code. If that leaves no O or no metal, the most changed one is added, which is that within 4 Å whose 1s level the defect moves most, up or down. In, Ga and Zn count as bonded to O within 2.65, 2.35 and 2.5 Å, and to H within 2.45, 2.2 and 2.25, and H to O within 1.3.", "film's_making": "The film is modelled by 7 cubic, periodic and stoichiometric cells of 156 atoms, with no surface and no hydrogen of their own. A learned potential cooled each from a melt, at 30 K/ps from 1,900 to 700 K, at no pressure. Most compositions were cooled more slowly, but those like this one then tend to crystallise. 1 more of this film's cells was dropped for beginning to crystallise. r²SCAN relaxed the cells to zero pressure, though a cube keeps a shear stress of about 1 GPa, and aged them: it put a vacancy (neutral, and +2) or a proton at each O, or a hydride beside each metal atom, relaxed, undid that and relaxed again, and kept any form that was over 0.04 eV lower with no O–O or metal–metal bond. A wider search can still find lower ones. A sputtered or ALD film isn't made so, and its structure may differ.", "known_errors": "An initial-state shift can have the wrong sign beside a defect: in our first 450 or so defects, r²SCAN's hole added 0.4 to 1.0 eV at a hydroxyl, and took 0.3 to 1.0 eV from a metal with trapped electrons, 0.2 ± 0.1 from a hydride's metal and 0.1 ± 0.2 from an O beside a vacancy. Beside a charged defect that was alone, with no free carriers, the shifts would be roughly 0.2 eV higher for each positive charge and lower for each negative one, which can be 100% of them, and that isn't added. The few drawn atoms leave the zero of the shifts with a hole unsure by about 0.04 eV, or 8% of a shift of 0.5 eV. In five defects' cells, a cutoff of 600 eV or four k-points moved r²SCAN's shifts by at most 0.01 eV, or 2% of their mean size. Between gases, such shifts were within about 5% of those of PySCF with all electrons, though each metal had only two or three gases. No larger cell was tried, and no second code has repeated a film.", "lab_check": "Against hydroxyls' measured O 1s shifts in eight crystalline hydroxides and oxyhydroxides, r²SCAN's were 14% (0.16 eV) off on average, mostly too small, which passes our bar of 25%. LAK's and HSE06's were 12% off. In amorphous InGaZnO₄, ZnGa₂O₄ and ZnAl₂O₄, seven separations of O 1s from a metal's line, less the same in that metal's own oxide, were 92% (0.23 eV) off in r²SCAN, which misses that bar, though the sources themselves scatter by 0.1 to 0.3 eV. The shifts of metal–metal bonds in GaSe and InSe had the right sign and were 33% too small, but are too few for a test. No shift at a vacancy or a hydride was checked.", "series": "XPS shifts: added H atoms in amorphous Ga–Zn oxide (Ga:Zn = 1:2)", "cell": {"name": "cell 5, site 116", "atoms_with_no_defect": "Ga24 Zn48 O84", "side_Å": 12.67, "film's_density_g/cm³": 5.14}, "charge": "−1", "hydrogen_is": "a hydroxyl", "atoms_within_4_Å_of_the_defect_or_described_below,_by_their_numbers_in_this_cell,_xyz_in_Å": "H 156: 0.00 0.00 0.00; O 131: 0.19 0.17 0.94; O 87: -1.21 -1.81 -0.38; Ga 13: 1.94 -0.62 1.34; Ga 18: -0.97 -1.85 1.54; Zn 62: 0.71 2.11 1.43; O 116: 2.51 -0.62 -0.66; O 133: 0.42 -0.52 -2.68; Zn 61: -2.73 -0.55 -0.46; O 100: -2.16 0.73 -1.77; O 72: -2.42 -0.38 1.53; O 96: 0.95 -2.34 1.47; Zn 35: -0.32 -2.20 -2.01; Zn 64: -2.11 1.50 1.89; O 140: 2.50 1.34 1.60; Ga 1: 2.25 -0.26 -2.46; Ga 12: -1.23 0.12 -3.20; O 148: 0.62 3.48 0.17; O 127: -0.47 2.09 2.93; O 110: 1.66 -0.27 3.41; O 98: -2.54 2.87 0.49; Zn 67: 0.04 0.67 4.08", "about_this_form": ["Its H is bonded as at charge +1, and metals nearby trap the two further electrons. Except in Ga-rich films with no In, such forms nearly always lie over their site's form at +1 in HSE06, even with the Fermi level at the conduction edge."], "atoms": [{"line": "O 1s of atom 131", "is": "a hydroxyl's O", "neighbours_(and_how_many_O_each_metal_has)": "Ga at 1.96 Å (6 O), Zn at 2.07 Å (4 O); H at 0.970 Å", "from_the_defect_Å": 0.97, "in_the_perfect_film": "Ga at 1.84 Å (5 O), Ga at 1.93 Å (6 O), Zn at 2.05 Å (4 O), Zn at 2.11 Å (4 O)", "moved_from_there_Å": 0.51, "initial-state_shift_in_r²SCAN_eV": 0.53, "of_which_the_change_from_the_perfect_film_eV": 0.69, "shift_with_the_hole_eV": {"r²SCAN": 1.15, "LAK": 1.27, "HSE06": 1.15}}, {"line": "Zn 2p of atom 67", "is": "a metal with a share of the trapped electrons", "neighbours": "O at 1.89 and 1.99 Å; nearest metal Zn at 2.41 Å", "from_the_defect_Å": 4.13, "in_the_perfect_film": "O at 1.94, 1.95, 1.97 and 2.05 Å; nearest metal Zn at 2.74 Å", "moved_from_there_Å": 0.75, "s_electrons_gained_in_r²SCAN": 0.15, "initial-state_shift_in_r²SCAN_eV": 1.06, "of_which_the_change_from_the_perfect_film_eV": 0.8, "shift_with_the_hole_eV": {"r²SCAN": 0.28, "LAK": 0.27, "HSE06": 0.22}}], "other_atoms_within_4_Å": {"columns": "the atom (and its neighbours), its distance from the defect in Å, its initial-state shift in r²SCAN, and the change in that from the perfect film, in eV", "rows": ["O 87 (GaZn3) 2.21 -0.71 -0.01", "Ga 13 (6 O, was 5 O) 2.44 0.21 0.02", "Ga 18 (5 O, was 6 O) 2.59 0.19 0.24", "Zn 62 (4 O) 2.64 -0.10 -0.08", "O 116 (Ga2Zn) 2.67 -0.36 -0.50", "O 133 (Ga2Zn) 2.76 -0.21 -0.15", "Zn 61 (4 O) 2.83 0.12 0.15", "O 100 (GaZn2) 2.88 -0.19 0.04", "O 72 (GaZn3) 2.89 0.47 0.19", "O 96 (Ga2Zn2) 2.92 0.12 0.21", "Zn 35 (4 O) 3.00 -0.17 -0.04", "Zn 64 (4 O) 3.20 0.13 0.12", "O 140 (Ga2Zn2) 3.26 0.12 0.05", "Ga 1 (4 O) 3.34 0.13 -0.35", "Ga 12 (4 O) 3.43 0.04 0.00", "O 148 (GaZn2) 3.54 -0.29 0.03", "O 127 (Zn4) 3.63 0.17 0.18", "O 110 (GaZn3, was Zn4) 3.80 -0.01 -0.20", "O 98 (Zn4) 3.86 0.14 0.07"]}, "initial-state_shifts_in_r²SCAN_of_the_cell's_83_O_other_than_a_hydroxyl's": {"mean_change_from_the_perfect_film_of_the_11_within_4_Å_eV": -0.01, "greatest_eV": {"here": 0.8, "at_the_same_sites_in_the_perfect_film": 0.82}, "number_over_+0.8_eV": {"here": 0, "at_the_same_sites_in_the_perfect_film": 1}}, "rough_addition_to_the_shifts_beside_the_defect_if_it_were_alone,_with_no_background_or_free_carriers,_as_a_point_charge_in_the_film's_calculated_static_permittivity_eV": -0.26, "mean_seconds_for_one_hole_on_16_vCPUs,_with_the_last_two_starting_from_r²SCAN's_orbitals": {"the start in PBEsol": 209, "r²SCAN": 256, "LAK": 266, "HSE06": 2038}, "run_times": ["r²SCAN ground state, with core levels and field gradients, in VASP, 2 runs (156 to 157 atoms): 430 to 606 s each on 16 vCPUs (AMD EPYC).", "single points with a core hole in r²SCAN, then LAK, then HSE06, in VASP, 2 runs (157 atoms): 2,278 to 3,264 s each on 16 vCPUs (AMD EPYC, Intel Xeon).", "LAK ground state, with core levels and field gradients, in VASP (157 atoms): 552 s on 16 vCPUs (AMD EPYC).", "HSE06 ground state, with core levels and field gradients, in VASP (157 atoms): 2,332 s on 16 vCPUs (AMD EPYC)."]}